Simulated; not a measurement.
{"formula": "BiInSeS2", "space_group": "P2_1/m", "property": "lattice thermal conductivity", "of": {"temperature_K": 300}, "method": {"name": "the phonons' Boltzmann equation with three-phonon, four-phonon and isotope scattering, and wave-like tunnelling between branches, on forces from r²SCAN+rVV10", "program": "The DFT code, phono3py 4.13 and FourPhonon 1.3, with our own scripts for the force constants", "known_error": "In our test of r²SCAN near 300 K on 7 crystals with such strongly damped phonons, it was typically a factor of 1.4 from the measured value, and mostly too low."}, "notes": ["The crystal is taken as perfectly ordered, and any mixing of its elements on one kind of site, as in a solid solution, would usually lower the conductivity, and greatly if their masses differ widely.", "The conductivity is a mean over directions, for the perfect lattice as it is at 0 K, whether or not that survives to this temperature.", "The force constants were fitted to the forces in 142 randomly displaced supercells, with Born charges found by perturbation theory with r²SCAN.", "The strongest bonds set the cubic forces' share, which says little of a loosely held atom.", "The carriers' medians are weighted by the heat that each mode carries, and that of the free path needn't be the product of the other two. These medians follow whichever modes still carry the heat, so more scattering can raise them.", "The carriers' speed along a direction is only its part that way, and the figures that name no direction are of the mean.", "Branches are counted from the lowest at each wavevector.", "The phonons' mesh has 945 wavevectors, and a listed mode's share of the heat is that of all its equivalent wavevectors together. The modes nearest Γ also stand for the longer waves that the mesh misses, so their shares, and those of the lowest frequencies, depend on the mesh.", "Tunnelling between branches is in the conductivity, and is left out of the shares of the heat and of the medians.", "Wavevectors q are in the reciprocal axes of the conventional cell.", "The vibrations are calculated without spin–orbit coupling, which can shift them with such heavy atoms.", "The remaining notes are on the crystal's structure and ground state.", "Without spin–orbit coupling, the gap in r²SCAN+rVV10 of a compound of Pb, Bi or Po can be far wider than the real one, as it is in PbTe and Bi₂Te₃.", "With spin–orbit coupling a gap in r²SCAN+rVV10 is usually too narrow, so it needn't be nearer the real one than the gap without."], "caution": "Some of these results are doubtful; see the notes after them.", "values": {"conductivity_W_per_m_K": 1.1, "conductivity_by_axis_W_per_m_K": {"a": 0.89, "b": 1.5, "c": 1.0}, "principal_conductivities_W_per_m_K": [0.73, 1.2, 1.5], "isotopically_pure_conductivity_W_per_m_K": 1.1, "conductivity_in_100_nm_grains_W_per_m_K": 0.89, "conductivity_by_axis_within_one_100_nm_grain_W_per_m_K": {"a": 0.62, "b": 1.3, "c": 0.75}, "frequency_below_which_heat_is_carried_in_100_nm_grains_cm-1": {"50%": 35, "90%": 115}, "percent_of_heat_by_the_lowest_three_branches_in_100_nm_grains": 60, "lattice_thermal_diffusivity_mm2_per_s": 0.76, "isochoric_heat_capacity_MJ_per_m3_K": 1.5, "heat_carriers": {"median_free_path_nm": 18, "median_speed_km_per_s": 1.6, "median_lifetime_ps": 11, "percent_of_heat_capacity_that_carries_half_the_heat": 0.78}, "heat_carriers_along_the_best_direction": {"median_speed_km_per_s": 1.2, "median_lifetime_ps": 6.0, "percent_of_heat_capacity_that_carries_half_the_heat": 1.4}, "heat_carriers_along_the_worst_direction": {"median_speed_km_per_s": 1.1, "median_lifetime_ps": 30, "percent_of_heat_capacity_that_carries_half_the_heat": 0.16}, "frequency_below_which_heat_is_carried_cm-1": {"50%": 26, "90%": 97}, "percent_of_heat_by_frequency_cm-1": {"0 to 20": 35, "20 to 40": 32, "40 to 60": 12, "60 to 80": 6, "80 to 100": 6, "100 to 120": 2, "120 to 140": 1, "140 to 160": 1, "160 to 180": 1, "over 180": 5}, "percent_of_heat_by_branch": {"1": 26, "2": 22, "3": 22, "4": 7, "5": 3, "6": 2, "7 to 30": 19}, "modes_that_carry_the_most_heat": [{"branch": 3, "at": "q = (1/9, 0, 0)", "equivalent_wavevectors": 2, "frequency_cm-1": 18, "speed_km_per_s": 3.0, "lifetime_ps": 60, "percent_of_heat": 3.8}, {"branch": 3, "at": "q = (0, 0, 1/7)", "equivalent_wavevectors": 2, "frequency_cm-1": 16, "speed_km_per_s": 3.3, "lifetime_ps": 56, "percent_of_heat": 3.3}, {"branch": 2, "at": "q = (0, 1/15, 1/7)", "equivalent_wavevectors": 4, "frequency_cm-1": 15, "speed_km_per_s": 2.0, "lifetime_ps": 60, "percent_of_heat": 2.7}, {"branch": 3, "at": "q = (0, 1/15, 0)", "equivalent_wavevectors": 2, "frequency_cm-1": 21, "speed_km_per_s": 3.6, "lifetime_ps": 21, "percent_of_heat": 1.9}, {"branch": 1, "at": "q = (0, 0, 1/7)", "equivalent_wavevectors": 2, "frequency_cm-1": 6, "speed_km_per_s": 1.4, "lifetime_ps": 180, "percent_of_heat": 1.8}, {"branch": 3, "at": "q = (1/9, 0, 1/7)", "equivalent_wavevectors": 2, "frequency_cm-1": 18, "speed_km_per_s": 2.2, "lifetime_ps": 58, "percent_of_heat": 1.5}, {"branch": 1, "at": "q = (1/9, 0, 0)", "equivalent_wavevectors": 2, "frequency_cm-1": 7, "speed_km_per_s": 1.3, "lifetime_ps": 130, "percent_of_heat": 1.4}, {"branch": 2, "at": "q = (1/9, 1/15, 0)", "equivalent_wavevectors": 4, "frequency_cm-1": 16, "speed_km_per_s": 1.9, "lifetime_ps": 35, "percent_of_heat": 1.4}], "heat_capacity_weighted_anharmonic_linewidth_percent_of_frequency": 4.4, "cubic_forces_at_classical_thermal_displacements_percent_of_harmonic": 20, "four_phonon_percent_of_heat_carrying_phonons_scattering": 10, "tunnelling_percent_of_conductivity": 15}, "structure": {"cell": {"a": 6.609, "b": 3.978, "c": 9.954, "beta": 92.11}, "sites": [["Bi", "2e", 0.1137, 0.25, 0.3564], ["In", "2e", 0.7354, 0.25, 0.9876], ["Se", "2e", 0.0738, 0.25, 0.8434], ["S", "2e", 0.4312, 0.25, 0.145], ["S", "2e", 0.7561, 0.25, 0.4747]], "relaxed_in": "r²SCAN+rVV10", "starting_structure": "a calculated one, made by putting other elements into a structure from the Materials Project or the Crystallography Open Database and relaxing it with the learned potential PET-OMat"}, "ground_state": {"method": "r²SCAN+rVV10", "program": "dft", "energy_above_hull_meV_per_atom": 46, "magnetic_order": "none"}, "notes_on_the_results": {"notes": ["The direction of the lowest principal value lies 34° from the normal to b and c.", "The conductivity would be 10% higher without four-phonon scattering, and 1% lower in the relaxation-time approximation.", "Our own correction for the longest sound waves, which phono3py's mesh samples poorly, gives 11% of the conductivity.", "The grains' walls are taken to scatter every phonon. The conductivity in grains includes 0.18 W/(m K) of tunnelling, which was calculated again with the walls' scattering added to the modes' widths. The values by axis within one grain include tunnelling.", "Tunnelling isn't calculated again for the mean values without four-phonon scattering and with one isotope of each element, but is held at 0.18 W/(m K).", "By the fitted force constants, the lowest optical mode at Γ is 42 cm⁻¹, with 76% of its kinetic energy on Bi and 10% on In; and the lowest mode of the waves that double the cell, at q = (0, 0, 1/2), is 16 cm⁻¹, moving the atoms mostly along a, with 33% of its kinetic energy on In, 32% on Bi, 22% on Se and 13% on S. Under 40 cm⁻¹ the fit can be off by tens of cm⁻¹, and can hide a weak instability. A mode can be low because its atoms are heavy, so these shares needn't show which atom is held most loosely.", "At 300 K its phonons are strongly damped. Heat then also shifts their frequencies, which is left out, and can change the value by a third or more.", "The fitted force constants give no imaginary phonon.", "Its harmonic spectrum, by frozen waves, leaves it unsettled whether any mode is imaginary."]}, "run_times": {"this_property": ["Drawing of randomly displaced supercells: 1 s on 4 vCPUs (AMD EPYC).", "r²SCAN+rVV10 single point, 144 runs: from 5 s (30 atoms, 8 k-points) to 37 s (50 atoms, 24 k-points) on 16 vCPUs, summing to 31 min.", "r²SCAN+rVV10 single point, 2 runs (40 atoms, 4 k-points): 12 to 13 s each on 4 vCPUs (AMD EPYC).", "r²SCAN DFPT permittivity and Born charges with their ground state (10 atoms, 60 k-points, 385-point k-mesh for the density and further k-points of its own for the field's response): 72 s on 16 vCPUs (AMD EPYC).", "phono3py and FourPhonon, phonon Boltzmann transport with three-phonon scattering and randomly sampled four-phonon processes, after a fit of force constants to given forces (10 atoms, 945 three-phonon q-points): 5.8 min on 16 vCPUs (AMD EPYC).", "Together these used 10 vCPU-hours."]}}